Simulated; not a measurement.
{"series": "Fe adatoms on metals' bcc (211) faces", "what_changes": "the substrate's metal", "about": "These values are gathered from the members' own records, and the series may have further members that aren't given here. A pair of members is compared in the methods that have both. The methods disagree on it if two put it in opposite orders, each by more than any stated margin, and it's otherwise too close to tell if one is within that margin. Signs are counted likewise. A percentage is null where the mean size is within the margin. Agreement between methods doesn't show that they're right.", "quantities": [{"quantity": "barrier for hopping, in the easiest direction, in eV", "methods_and_checks": ["Plane-wave PAW in the DFT code. Sites and paths were searched on a learned potential that was corrected to each member's first method, and were converged in every semilocal one, while any hybrid's values are single points. A barrier for hopping is the highest saddle on the lowest route that was found from the adatom's lowest site to a copy of it, less that site's energy. On flat faces, mostly of metals, r²SCAN+rVV10's barriers have a median error of 26% against 87 measurements, which misses our mark of 20%."], "members": [{"member": "Mo(211)", "note": "Its own record lists a doubt.", "r²SCAN+rVV10": 0.497, "PBEsol": 0.486, "RPBE": 0.432}, {"member": "W(211)", "note": "Its own record lists a doubt.", "PBEsol": 0.569, "r²SCAN+rVV10": 0.577, "RPBE": 0.511}], "agreement": {"margin": 0.02, "all methods": {"on_each_member's_sign": {"agree": 2, "disagree": 0}, "on_each_pair's_order": {"agree": 1, "disagree": 0}}, "PBEsol against r²SCAN+rVV10": {"on_each_member's_sign": {"agree": 2, "disagree": 0}, "on_each_pair's_order": {"agree": 1, "disagree": 0}, "mean_difference": -0.0095, "mean_absolute_difference_as_percent_of_the_mean_size": 1.8, "mean_absolute_difference_in_changes_between_members_as_percent_of_their_mean_size": 3.8}, "RPBE against r²SCAN+rVV10": {"on_each_member's_sign": {"agree": 2, "disagree": 0}, "on_each_pair's_order": {"agree": 1, "disagree": 0}, "mean_difference": -0.0655, "mean_absolute_difference_as_percent_of_the_mean_size": 12.2, "mean_absolute_difference_in_changes_between_members_as_percent_of_their_mean_size": 1.2}}}, {"quantity": "barrier for exchange with a surface atom, in eV", "methods_and_checks": ["Plane-wave PAW in the DFT code. Sites and paths were searched on a learned potential that was corrected to each member's first method, and were converged in every semilocal one, while any hybrid's values are single points. In an exchange the adatom takes a surface atom's place, and that atom becomes the adatom. On flat faces, mostly of metals, r²SCAN+rVV10's barriers have a median error of 26% against 87 measurements, which misses our mark of 20%."], "members": [{"member": "Mo(211)", "note": "Its own record lists a doubt.", "r²SCAN+rVV10": 1.626, "PBEsol": 1.365, "RPBE": 1.367}, {"member": "W(211)", "note": "Its own record lists a doubt.", "PBEsol": 1.877, "r²SCAN+rVV10": 2.173, "RPBE": 1.856}], "agreement": {"margin": 0.02, "all methods": {"on_each_member's_sign": {"agree": 2, "disagree": 0}, "on_each_pair's_order": {"agree": 1, "disagree": 0}}, "PBEsol against r²SCAN+rVV10": {"on_each_member's_sign": {"agree": 2, "disagree": 0}, "on_each_pair's_order": {"agree": 1, "disagree": 0}, "mean_difference": -0.278, "mean_absolute_difference_as_percent_of_the_mean_size": 14.7, "mean_absolute_difference_in_changes_between_members_as_percent_of_their_mean_size": 6.4}, "RPBE against r²SCAN+rVV10": {"on_each_member's_sign": {"agree": 2, "disagree": 0}, "on_each_pair's_order": {"agree": 1, "disagree": 0}, "mean_difference": -0.288, "mean_absolute_difference_as_percent_of_the_mean_size": 15.2, "mean_absolute_difference_in_changes_between_members_as_percent_of_their_mean_size": 10.6}}}, {"quantity": "adsorption energy, in eV", "methods_and_checks": ["Plane-wave PAW in the DFT code. Sites and paths were searched on a learned potential that was corrected to each member's first method, and were converged in every semilocal one, while any hybrid's values are single points. An adsorption energy is from the clean slab and the free atom, and is negative where the atom binds. Against 26 measured adsorption energies of metal atoms, nearly all on metals, r²SCAN+rVV10's median error is 26% (0.53 eV; always guessing the measured median gives 15%), and it binds too strongly in 21. That misses our mark of 10%."], "members": [{"member": "Mo(211)", "note": "Its own record lists a doubt.", "r²SCAN+rVV10": -4.592, "PBEsol": -5.225, "RPBE": -4.023}, {"member": "W(211)", "note": "Its own record lists a doubt.", "PBEsol": -5.516, "r²SCAN+rVV10": -4.909, "RPBE": -4.318}], "agreement": {"margin": 0.02, "all methods": {"on_each_member's_sign": {"agree": 2, "disagree": 0}, "on_each_pair's_order": {"agree": 1, "disagree": 0}}, "PBEsol against r²SCAN+rVV10": {"on_each_member's_sign": {"agree": 2, "disagree": 0}, "on_each_pair's_order": {"agree": 1, "disagree": 0}, "mean_difference": -0.62, "mean_absolute_difference_as_percent_of_the_mean_size": 13.1, "mean_absolute_difference_in_changes_between_members_as_percent_of_their_mean_size": 8.2}, "RPBE against r²SCAN+rVV10": {"on_each_member's_sign": {"agree": 2, "disagree": 0}, "on_each_pair's_order": {"agree": 1, "disagree": 0}, "mean_difference": 0.58, "mean_absolute_difference_as_percent_of_the_mean_size": 12.2, "mean_absolute_difference_in_changes_between_members_as_percent_of_their_mean_size": 6.9}}}]}